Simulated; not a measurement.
{"property": "hyperfine couplings of a paramagnetic defect, as ESR and ENDOR would see them", "host": "hafnon, HfSiO₄", "formula": "HfSiO4", "defect": "a vacancy of O next to an interstitial H", "symbol": "v_O–H_i", "charge": -2, "spin_S": "1/2", "method": "Every coupling is calculated by DFT, and not measured, in the plane-wave PAW program VASP 6.6.1 (a patched build), with the tensors as in Szász, Hornos, Marsman and Gali (Phys. Rev. B 88, 075202). Each is under its method's name: the screened hybrid HSE06; DD-PBE0, an unscreened hybrid with a share of 1/ε∞ = 0.269 of exact exchange (with ε∞ from r²SCAN in our DFT code); the meta-GGA r²SCAN; or the GGA PBEsol. With less exact exchange a trapped carrier tends to spread further. The cell has 180 sites, on r²SCAN's lattice from our DFT code, with the Γ point alone, a cutoff of 400 eV and the PAW files H, Hf_sv, O and Si_GW. The starting structure and the spin came from an earlier search over sites, shapes and spins, in r²SCAN and HSE06 in our DFT code. HSE06 relaxed it at that spin, aiming at forces under 0.05 eV/Å. Each method was then made self-consistent at that one structure and spin, from HSE06's orbitals. The contact term includes VASP's perturbative term for the core's polarisation at O, which VASP finds with a GGA's potential in every method. It leaves out the frozen core's polarisation at Hf and Si. No quadrupole coupling is given for Hf, as the field gradient there depends too much on the PAW file or on spin–orbit coupling. The calculation is scalar-relativistic, with no spin–orbit coupling, and so has no g shift and no orbital term. It has no vibrations either. Nuclear spins, moments and abundances are from EasySpin's table, after Stone (IAEA INDC(NDS)-0658 and 0650).", "lab_check": "Couplings of a host's own d metal, or of a guest like it, with spin in its d shell are hardly checked, and may be as poor as those of other transition metals. For transition-metal guests' own nuclei, the method missed its check against 28 measured couplings: HSE06's median error in a coupling's size was 39%, with 8 within 30%. DD-PBE0's was 39%, r²SCAN's 51% and PBEsol's 48%. Even the 16 d³ and d⁵ ions of V to Fe, which have little orbital moment, were all too small in size in HSE06, by 30 to 57%. The 5 d⁷ and d⁸ ions of Co, Ni and Cu, whose orbital term is left out, were all too large, by 15 to 216%. For nuclei other than transition-metal guests' own, the method passed its check against 73 measured couplings of 45 centres: HSE06's median error in a coupling's size was 7%, with 65 within 30%. DD-PBE0's was 7%, r²SCAN's 10% and PBEsol's 19%. HSE06's median error in 16 measured quadrupole couplings' sizes was 8%, and 58 of 71 centres had the point group of their source's model. Signs weren't checked, and many of the measured values were read from abstracts or from others' tables. Another 8 measured centres have no finished calculation.", "known_error": "In tests in HSE06 on a few centres, the largest coupling of the atom with the most spin changed by up to 7% in a cell twice as large (5 centres, in SiC, AlN, Si₃N₄ and HfO₂), by up to 3% with a higher cutoff and finer grids (9 centres), and by under 1% when relaxed further (10). In the first two of those tests, weaker couplings changed by up to 11% and 6%. All of those were at the Γ point. For five more centres in smaller cells of InGaZnO₄, In₂O₃ and ZnO, three of them at a mean-value point, the higher cutoff and finer grids changed none by over 4%. In narrower gaps the spin reaches further, and the errors are larger: for Se⁺ in Si, in PBEsol, 512 sites on a mesh changed the nearest Si's coupling by about 20%, and a weaker one by over a factor of two. Each PAW file was tested on a few small radicals or free ions, against all-electron X2C in PySCF in the same functional, with the coupling's operator by our own code. Each isotope below has VASP's error in a for the worst test with s-like spin, and for the worst with pure p or d spin, whose a comes from polarisation alone, where there was such a test. Those errors are percentages of the all-electron HSE06 value, and a positive one lies on the side away from zero. With p or d spin, much of r²SCAN's and PBEsol's difference from HSE06 in a is this error in the core's treatment, so b and the atoms' spins compare the functionals more fairly. The field gradients weren't tested in that way. Quadrupole couplings of B, Zn, Ga, Ge and In may be somewhat off. Searching 61 defects again, with three times the random moves, found a lower state at 7 of their 183 stable charges (4%).", "definitions": "Couplings are for H = S·A·I, with the state's whole spin S, and include the sign of the isotope's magnetic moment. The isotropic part a is the contact term. The axial part b is half of the dipolar principal value of largest size, so an axial tensor has a + 2b along its axis and a − b across it. At g = 2, 28.0 MHz splits a line by 1 mT. Vzz is the electric field gradient's principal value of largest size, and η is |Vxx − Vyy|/|Vzz|. In the methods other than HSE06, b and Vzz are from the principal values whose axes lie nearest to HSE06's. An atom's spin is the net spin, in electrons, of all the space that is nearer to it than to any other atom, so a vacancy's is shared among its neighbours. The parts by angular momentum are those within its PAW sphere, which misses much of a diffuse orbital and can take in some of a neighbour's. Places are in Å from the defect's middle. They and the axes are in the Cartesian frame of the primitive cell below. A small v is a vacancy.", "notes": ["Spin lies in the d shell of Hf. Except in high-spin d⁵ and octahedral d³, the missing orbital term can change its couplings by up to a factor of three, or even their sign."], "structure_in_HSE06": {"in_words": "One H lies between the sites, with 2 Hf at 1.86 to 2.02 Å, 1 Si at 2.01 Å and 1 O at 2.11 Å. A 3-fold site of O is empty, 1.08 Å from the H. Of the host's other atoms, these have drawn together: Hf–Si from 3.61 to 2.70 Å.", "atoms_as_element_x_y_z_spin": ["H -0.03 -0.48 0.24 0.12", "Si -0.83 0.57 -1.27 0.09", "Hf 1.54 0.48 0.01 0.35", "Hf -1.13 0.45 1.64 0.18", "O -1.35 -1.69 1.35 0.00", "O -2.21 0.48 -0.24 0.01", "O 0.90 0.52 2.13 0.04", "O 2.09 -1.59 0.56 0.00", "O 0.01 -2.81 -0.87 0.00", "Si -1.21 -2.83 0.20 0.00", "O -1.13 -0.70 -2.41 0.02", "O -1.22 1.72 -2.46 0.00", "O 2.09 -0.76 -1.81 0.04", "O -1.21 2.60 1.30 0.04", "O 2.13 1.74 -1.81 0.01"]}, "spin_on_all_atoms_by_element": {"HSE06": {"H": 0.12, "Hf": 0.55, "O": 0.23, "Si": 0.1}, "DD-PBE0": {"H": 0.12, "Hf": 0.55, "O": 0.23, "Si": 0.1}, "r²SCAN": {"H": 0.12, "Hf": 0.54, "O": 0.23, "Si": 0.1}, "PBEsol": {"H": 0.11, "Hf": 0.53, "O": 0.25, "Si": 0.11}}, "isotopes": {"¹H": {"I": "1/2", "γ/2π_MHz/T": 42.577, "natural_abundance_percent": 99.9885, "tests_on_radicals": {"with s-like spin": {"all_electron_a_in_HSE06_MHz": 1440, "VASP's_error_percent": {"HSE06": 0, "r²SCAN": 1, "PBEsol": 0}}}}, "¹⁷⁷Hf": {"I": "7/2", "γ/2π_MHz/T": 1.728, "Q_barn": 3.37, "natural_abundance_percent": 18.6, "tests_on_radicals": {"with pure d spin": "none", "with s-like spin": {"all_electron_a_in_HSE06_MHz": 511, "VASP's_error_percent": {"HSE06": 10, "r²SCAN": 10, "PBEsol": 12}}, "VASP's_error_in_b_in_HSE06_percent": -7}}, "²⁹Si": {"I": "1/2", "γ/2π_MHz/T": -8.465, "natural_abundance_percent": 4.6832, "tests_on_radicals": {"with s-like spin": {"all_electron_a_in_HSE06_MHz": -416, "VASP's_error_percent": {"HSE06": 1, "r²SCAN": -5, "PBEsol": 2}}, "with pure p spin": {"all_electron_a_in_HSE06_MHz": -145, "VASP's_error_percent": {"HSE06": 3, "r²SCAN": -15, "PBEsol": 8}}, "VASP's_error_in_b_in_HSE06_percent": -1}}, "¹⁷O": {"I": "5/2", "γ/2π_MHz/T": -5.774, "Q_barn": -0.0256, "natural_abundance_percent": 0.038, "tests_on_radicals": {"with s-like spin": {"all_electron_a_in_HSE06_MHz": -275, "VASP's_error_percent": {"HSE06": 3, "r²SCAN": 15, "PBEsol": 6}}, "with pure p spin": {"all_electron_a_in_HSE06_MHz": -58.8, "VASP's_error_percent": {"HSE06": 5, "r²SCAN": 69, "PBEsol": 19}}, "VASP's_error_in_b_in_HSE06_percent": 2}}}, "about_the_shells": "No symmetry was imposed on the runs. The approximate point group has those of the crystal's operations that keep the nearby atoms within 0.07 Å (0.2 Å in a flexible network, if its bonds match), and the main spins and their couplings within 15%, in HSE06 or on a mesh if one was run. Spins and tensors are averaged over it, since the supercell and its k-point often have less symmetry than the defect. Where they split like nuclei by more than that, the group found is too low. A shell is the nuclei of one element that lie about as far from the defect's middle and whose principal values match within about 5% of the largest, by symmetry or by chance. Its values are their mean, and its place, neighbours and axis are those of one of them. Only the defect's own atoms, those with the most spin and the most strongly coupled are given, and none that lies nearly as close to the defect's image in the next cell. The values are for one frozen structure, whose spin can be gathered on fewer atoms than ESR finds. A real centre that hops or tunnels between like distortions shows their average, and one on another of the host's sites may differ.", "approximate_point_group": "C1", "shells": [{"nucleus": "¹H", "count": 1, "role": "the defect's own", "place_Å": "-0.03 -0.48 0.24", "from_the_nearest_atom_with_the_most_spin_Å": 1.86, "neighbours": "2 Hf at 1.86 to 2.02 Å, 1 Si at 2.01 Å and 1 O at 2.11 Å", "spin_on_each_atom": {"HSE06": 0.122, "DD-PBE0": 0.123, "r²SCAN": 0.12, "PBEsol": 0.114}, "spin_in_its_sphere_in_HSE06": {"s": -0.003, "p": 0.002}, "isotropic_a_MHz": {"HSE06": -11.2, "DD-PBE0": -11.2, "r²SCAN": -8.54, "PBEsol": -8.03}, "axial_b_MHz": {"HSE06": -5.97, "DD-PBE0": -5.98, "r²SCAN": -5.96, "PBEsol": -5.4}, "principal_values_in_HSE06_MHz": [-23.2, -8.66, -1.82], "axis_of_b_in_HSE06": "0.73 -0.29 0.62"}, {"nucleus": "¹⁷⁷Hf", "count": 1, "place_Å": "-1.13 0.45 1.64", "from_the_nearest_atom_with_the_most_spin_Å": 3.13, "neighbours": "1 H at 2.02 Å and 7 O at 2.09 to 2.33 Å", "spin_on_each_atom": {"HSE06": 0.176, "DD-PBE0": 0.174, "r²SCAN": 0.179, "PBEsol": 0.172}, "spin_in_its_sphere_in_HSE06": {"s": 0.003, "p": 0.004, "d": 0.147}, "isotropic_a_MHz": {"HSE06": 72.0, "DD-PBE0": 72.5, "r²SCAN": 69.0, "PBEsol": 73.8}, "axial_b_MHz": {"HSE06": 7.72, "DD-PBE0": 7.81, "r²SCAN": 7.17, "PBEsol": 8.4}, "principal_values_in_HSE06_MHz": [87.4, 66.9, 61.6], "axis_of_b_in_HSE06": "-0.58 -0.24 0.78"}, {"nucleus": "²⁹Si", "count": 1, "place_Å": "-0.83 0.57 -1.27", "from_the_nearest_atom_with_the_most_spin_Å": 2.7, "neighbours": "3 O at 1.70 to 1.72 Å", "spin_on_each_atom": {"HSE06": 0.087, "DD-PBE0": 0.087, "r²SCAN": 0.087, "PBEsol": 0.093}, "spin_in_its_sphere_in_HSE06": {"s": -0.005, "p": 0.01, "d": 0.014}, "isotropic_a_MHz": {"HSE06": 51.3, "DD-PBE0": 52.5, "r²SCAN": 49.1, "PBEsol": 21.9}, "axial_b_MHz": {"HSE06": -6.69, "DD-PBE0": -6.71, "r²SCAN": -7.47, "PBEsol": -6.56}, "principal_values_in_HSE06_MHz": [60.4, 55.6, 37.9], "axis_of_b_in_HSE06": "-0.61 0.70 0.36"}, {"nucleus": "¹⁷⁷Hf", "count": 1, "role": "the one with the most spin in HSE06", "place_Å": "1.54 0.48 0.01", "neighbours": "1 H at 1.86 Å and 6 O at 2.20 to 2.64 Å", "spin_on_each_atom": {"HSE06": 0.354, "DD-PBE0": 0.355, "r²SCAN": 0.343, "PBEsol": 0.326}, "spin_in_its_sphere_in_HSE06": {"s": 0.001, "p": 0.005, "d": 0.305}, "isotropic_a_MHz": {"HSE06": -41.5, "DD-PBE0": -42.0, "r²SCAN": -38.0}, "axial_b_MHz": {"HSE06": -9.26, "DD-PBE0": -9.39, "r²SCAN": -7.82, "PBEsol": -9.37}, "principal_values_in_HSE06_MHz": [-60.0, -39.7, -24.7]}, {"nucleus": "¹⁷O", "count": 1, "place_Å": "-1.13 -0.70 -2.41", "from_the_nearest_atom_with_the_most_spin_Å": 3.79, "neighbours": "1 Si at 1.72 Å and 2 Hf at 2.09 to 2.21 Å", "spin_on_each_atom": {"HSE06": 0.019, "DD-PBE0": 0.019, "r²SCAN": 0.021, "PBEsol": 0.021}, "spin_in_its_sphere_in_HSE06": {"s": 0.003, "p": 0.011}, "isotropic_a_MHz": {"HSE06": -23.1, "DD-PBE0": -23.1, "r²SCAN": -26.1, "PBEsol": -24.9}, "core's_part_of_a_in_HSE06_MHz": 1.49, "axial_b_MHz": {"HSE06": -2.48, "DD-PBE0": -2.51, "r²SCAN": -2.7, "PBEsol": -2.47}, "principal_values_in_HSE06_MHz": [-28.0, -20.7, -20.5], "axis_of_b_in_HSE06": "0.63 0.37 0.68", "quadrupole_coupling_eQVzz/h_MHz": {"HSE06": 2.83, "DD-PBE0": 2.82, "r²SCAN": 2.59, "PBEsol": 2.5}, "η_in_HSE06": 0.93}, {"nucleus": "¹⁷O", "count": 1, "place_Å": "-1.21 2.60 1.30", "from_the_nearest_atom_with_the_most_spin_Å": 3.7, "neighbours": "1 Si at 1.62 Å and 2 Hf at 2.17 to 2.19 Å", "spin_on_each_atom": {"HSE06": 0.044, "DD-PBE0": 0.044, "r²SCAN": 0.043, "PBEsol": 0.042}, "spin_in_its_sphere_in_HSE06": {"s": 0.001, "p": 0.009}, "isotropic_a_MHz": {"HSE06": -11.3, "DD-PBE0": -11.5, "r²SCAN": -13.6, "PBEsol": -10.0}, "core's_part_of_a_in_HSE06_MHz": 1.53, "axial_b_MHz": {"HSE06": -2.52, "DD-PBE0": -2.56, "r²SCAN": -2.79, "PBEsol": -2.43}, "principal_values_in_HSE06_MHz": [-16.3, -8.86, -8.64], "axis_of_b_in_HSE06": "0.73 -0.38 -0.57", "quadrupole_coupling_eQVzz/h_MHz": {"HSE06": -2.87, "DD-PBE0": -2.88, "r²SCAN": -2.71, "PBEsol": -2.6}, "η_in_HSE06": 0.89}, {"nucleus": "²⁹Si", "count": 1, "place_Å": "2.14 0.49 3.18", "from_the_nearest_atom_with_the_most_spin_Å": 3.23, "neighbours": "4 O at 1.58 to 1.64 Å", "spin_on_each_atom": {"HSE06": 0.005, "DD-PBE0": 0.005, "r²SCAN": 0.005, "PBEsol": 0.005}, "spin_in_its_sphere_in_HSE06": {"s": 0.001, "p": 0.002, "d": 0.001}, "isotropic_a_MHz": {"HSE06": -13.9, "DD-PBE0": -13.9, "r²SCAN": -13.9, "PBEsol": -14.1}, "axial_b_MHz": {"HSE06": -1.01, "DD-PBE0": -1.01, "r²SCAN": -1.03, "PBEsol": -1.04}, "principal_values_in_HSE06_MHz": [-15.9, -13.1, -12.7], "axis_of_b_in_HSE06": "0.86 0.27 0.43"}, {"nucleus": "¹⁷O", "count": 1, "place_Å": "2.09 -0.76 -1.81", "from_the_nearest_atom_with_the_most_spin_Å": 2.27, "neighbours": "1 Si at 1.62 Å and 2 Hf at 2.09 to 2.27 Å", "spin_on_each_atom": {"HSE06": 0.038, "DD-PBE0": 0.038, "r²SCAN": 0.039, "PBEsol": 0.038}, "spin_in_its_sphere_in_HSE06": {"s": 0.001, "p": 0.014}, "isotropic_a_MHz": {"HSE06": -6.36, "DD-PBE0": -6.53, "r²SCAN": -10.1, "PBEsol": -5.26}, "core's_part_of_a_in_HSE06_MHz": 2.49, "axial_b_MHz": {"HSE06": -3.84, "DD-PBE0": -3.87, "r²SCAN": -3.88, "PBEsol": -3.74}, "principal_values_in_HSE06_MHz": [-14.0, -2.74, -2.31], "axis_of_b_in_HSE06": "0.99 -0.09 0.13", "quadrupole_coupling_eQVzz/h_MHz": {"HSE06": -3.25, "DD-PBE0": -3.26, "r²SCAN": -3.05, "PBEsol": -2.89}, "η_in_HSE06": 0.81}], "agreement_between_methods": {"about": "Each is against HSE06. The overlap is 1 − Σ|s − s′|/Σ(|s| + |s′|) over all atoms, and is 1 where their spins are the same. The counts and the mean are over the shells above that have a principal value of 5 MHz or more in HSE06, and the mean is of the changes' sizes, in the principal value whose axis lies nearest to that of HSE06's largest. DD-PBE0 has nearly HSE06's share of exact exchange in this host, so their agreement is little test.", "DD-PBE0": {"overlap_of_the_atoms'_spins": 1.0, "shells_with_the_same_sign_of_a": "8 of 8", "same_strongest_shell": true, "mean_change_in_the_largest_principal_value_percent": 1}, "r²SCAN": {"overlap_of_the_atoms'_spins": 0.98, "shells_with_the_same_sign_of_a": "8 of 8", "same_strongest_shell": true, "mean_change_in_the_largest_principal_value_percent": 11}, "PBEsol": {"overlap_of_the_atoms'_spins": 0.96, "shells_with_the_same_sign_of_a": "8 of 8", "same_strongest_shell": true, "mean_change_in_the_largest_principal_value_percent": 16}}, "host_crystal": {"space_group": "I4_1/amd", "primitive_cell_Å": ["3.2906 3.2906 2.9854", "-3.2906 -3.2906 2.9854", "3.2906 -3.2906 -2.9854"], "supercell_matrix": [[3, 1, 1], [-1, 0, 2], [-2, -3, -2]], "nearest_image_Å": 13.7}, "run_times": ["a rough start in PBEsol or PBEsol+U, an HSE06 relaxation, and the couplings in HSE06 and then in the three other methods, in VASP (180 atoms): 9,509 s on 16 vCPUs (Intel Xeon)."]}